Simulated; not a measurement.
{"series": "Permittivity and gap: a (110) superlattice of rock-salt MgO and another oxide, with 2 and 2 planes of cations in turn, stress-free", "what_changes": "that oxide", "about": "These values are gathered from the members' own records, and the series may have further members that aren't given here. A pair of members is compared in the methods that have both. The methods disagree on it if two put it in opposite orders, each by more than any stated margin, and it's otherwise too close to tell if one is within that margin. Signs are counted likewise. A percentage is null where the mean size is within the margin. Agreement between methods doesn't show that they're right.", "quantities": [{"quantity": "1000 over the static permittivity normal to the layers", "methods_and_checks": ["DFT in VASP at 0 K, in small ordered cells, from structures that the learned potential PET-MAD proposed. Each functional has its own relaxations. Of the checks against measurements that bear on such cells, r²SCAN+rVV10 passed 2 and missed none, as the members' records say. None was of a superlattice. Measured films of about Mg₁₃Be₃O₁₆ have a permittivity of 18 (Lee and others), nearly twice MgO's, which this method misses: r²SCAN+rVV10 gives about 9.6, against MgO's 9.5."], "members": [{"member": "BeO", "note": "By formal charges, its ions' shifts give a polarisation in µC/cm² of 91.1 in r²SCAN+rVV10, 89.5 in PBEsol and 90.3 in the LDA. Its own record lists a doubt.", "r²SCAN+rVV10": 135.4, "PBEsol": 129.3, "LDA": 135.4}, {"member": "CaO", "r²SCAN+rVV10": 83.7, "PBEsol": 78.0, "LDA": 82.6}, {"member": "ZnO", "r²SCAN+rVV10": 73.2, "PBEsol": 67.0, "LDA": 72.2}], "agreement": {"margin": 0.9, "all methods": {"on_each_member's_sign": {"agree": 3, "disagree": 0}, "on_each_pair's_order": {"agree": 3, "disagree": 0}}, "PBEsol against r²SCAN+rVV10": {"on_each_member's_sign": {"agree": 3, "disagree": 0}, "on_each_pair's_order": {"agree": 3, "disagree": 0}, "mean_difference": -6.0, "mean_absolute_difference_as_percent_of_the_mean_size": 6.2, "mean_absolute_difference_in_changes_between_members_as_percent_of_their_mean_size": 0.8}, "LDA against r²SCAN+rVV10": {"on_each_member's_sign": {"agree": 3, "disagree": 0}, "on_each_pair's_order": {"agree": 3, "disagree": 0}, "mean_difference": -0.7, "mean_absolute_difference_as_percent_of_the_mean_size": 0.7, "mean_absolute_difference_in_changes_between_members_as_percent_of_their_mean_size": 1.8}}}, {"quantity": "1000 over the mean static permittivity", "methods_and_checks": ["DFT in VASP at 0 K, in small ordered cells, from structures that the learned potential PET-MAD proposed. Each functional has its own relaxations. Of the checks against measurements that bear on such cells, r²SCAN+rVV10 passed 2 and missed none, as the members' records say. None was of a superlattice. Measured films of about Mg₁₃Be₃O₁₆ have a permittivity of 18 (Lee and others), nearly twice MgO's, which this method misses: r²SCAN+rVV10 gives about 9.6, against MgO's 9.5."], "members": [{"member": "BeO", "note": "By formal charges, its ions' shifts give a polarisation in µC/cm² of 91.1 in r²SCAN+rVV10, 89.5 in PBEsol and 90.3 in the LDA. Its own record lists a doubt.", "r²SCAN+rVV10": 113.0, "PBEsol": 106.6, "LDA": 110.8}, {"member": "CaO", "r²SCAN+rVV10": 41.4, "PBEsol": 44.6, "LDA": 50.1}, {"member": "ZnO", "r²SCAN+rVV10": 68.0, "PBEsol": 61.3, "LDA": 66.2}], "agreement": {"margin": 0.8, "all methods": {"on_each_member's_sign": {"agree": 3, "disagree": 0}, "on_each_pair's_order": {"agree": 3, "disagree": 0}}, "PBEsol against r²SCAN+rVV10": {"on_each_member's_sign": {"agree": 3, "disagree": 0}, "on_each_pair's_order": {"agree": 3, "disagree": 0}, "mean_difference": -3.3, "mean_absolute_difference_as_percent_of_the_mean_size": 7.3, "mean_absolute_difference_in_changes_between_members_as_percent_of_their_mean_size": 13.8}, "LDA against r²SCAN+rVV10": {"on_each_member's_sign": {"agree": 3, "disagree": 0}, "on_each_pair's_order": {"agree": 3, "disagree": 0}, "mean_difference": 1.57, "mean_absolute_difference_as_percent_of_the_mean_size": 5.7, "mean_absolute_difference_in_changes_between_members_as_percent_of_their_mean_size": 15.2}}}, {"quantity": "the permittivity between fields of ±1 MV/cm normal to the layers", "methods_and_checks": ["DFT in VASP at 0 K, in small ordered cells, from structures that the learned potential PET-MAD proposed. Each functional has its own relaxations. For such cells it has no check against measurements."], "members": [{"member": "BeO", "note": "Its own record lists a doubt.", "r²SCAN+rVV10": 7.4, "PBEsol": 7.73, "LDA": 7.39}, {"member": "CaO", "r²SCAN+rVV10": 11.9, "PBEsol": 12.8, "LDA": 12.1}, {"member": "ZnO", "r²SCAN+rVV10": 13.7, "PBEsol": 14.9, "LDA": 13.9}], "agreement": {"margin": 0.4, "all methods": {"on_each_member's_sign": {"agree": 3, "disagree": 0}, "on_each_pair's_order": {"agree": 3, "disagree": 0}}, "PBEsol against r²SCAN+rVV10": {"on_each_member's_sign": {"agree": 3, "disagree": 0}, "on_each_pair's_order": {"agree": 3, "disagree": 0}, "mean_difference": 0.81, "mean_absolute_difference_as_percent_of_the_mean_size": 7.4, "mean_absolute_difference_in_changes_between_members_as_percent_of_their_mean_size": 13.8}, "LDA against r²SCAN+rVV10": {"on_each_member's_sign": {"agree": 3, "disagree": 0}, "on_each_pair's_order": {"agree": 3, "disagree": 0}, "mean_difference": 0.13, "mean_absolute_difference_as_percent_of_the_mean_size": 1.2, "mean_absolute_difference_in_changes_between_members_as_percent_of_their_mean_size": 3.3}}}, {"quantity": "the gap, in eV", "methods_and_checks": ["DFT in VASP at 0 K, in small ordered cells, from structures that the learned potential PET-MAD proposed. Each functional has its own relaxations, but for the hybrids and any G₀W₀, which are on the r²SCAN+rVV10 structures. Of the checks against measurements that bear on such cells, HSE06 passed 1 and missed none, as the members' records say. None was of a superlattice."], "members": [{"member": "BeO", "note": "Its own record lists a doubt.", "r²SCAN+rVV10": 5.52, "PBEsol": 4.55, "LDA": 4.87, "HSE06": 6.56, "dielectric-dependent hybrid": 8.03}, {"member": "CaO", "r²SCAN+rVV10": 5.05, "PBEsol": 4.31, "LDA": 4.34, "HSE06": 6.07, "dielectric-dependent hybrid": 7.04}, {"member": "ZnO", "r²SCAN+rVV10": 3.2, "PBEsol": 2.42, "LDA": 2.7, "HSE06": 4.38, "dielectric-dependent hybrid": 5.07}], "agreement": {"margin": 0.02, "all methods": {"on_each_member's_sign": {"agree": 3, "disagree": 0}, "on_each_pair's_order": {"agree": 3, "disagree": 0}}, "PBEsol against r²SCAN+rVV10": {"on_each_member's_sign": {"agree": 3, "disagree": 0}, "on_each_pair's_order": {"agree": 3, "disagree": 0}, "mean_difference": -0.83, "mean_absolute_difference_as_percent_of_the_mean_size": 18.1, "mean_absolute_difference_in_changes_between_members_as_percent_of_their_mean_size": 9.9}, "LDA against r²SCAN+rVV10": {"on_each_member's_sign": {"agree": 3, "disagree": 0}, "on_each_pair's_order": {"agree": 3, "disagree": 0}, "mean_difference": -0.62, "mean_absolute_difference_as_percent_of_the_mean_size": 13.5, "mean_absolute_difference_in_changes_between_members_as_percent_of_their_mean_size": 9.1}, "HSE06 against r²SCAN+rVV10": {"on_each_member's_sign": {"agree": 3, "disagree": 0}, "on_each_pair's_order": {"agree": 3, "disagree": 0}, "mean_difference": 1.08, "mean_absolute_difference_as_percent_of_the_mean_size": 23.5, "mean_absolute_difference_in_changes_between_members_as_percent_of_their_mean_size": 6.9}, "dielectric-dependent hybrid against r²SCAN+rVV10": {"on_each_member's_sign": {"agree": 3, "disagree": 0}, "on_each_pair's_order": {"agree": 3, "disagree": 0}, "mean_difference": 2.12, "mean_absolute_difference_as_percent_of_the_mean_size": 46.3, "mean_absolute_difference_in_changes_between_members_as_percent_of_their_mean_size": 27.6}}}]}